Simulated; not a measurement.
{"kind": "the pinning of a ferroelectric domain wall by a point defect", "material": "PbTiO₃", "phase": "the tetragonal perovskite (P4mm), whose non-polar parent is cubic", "condition": "on its own relaxed lattice", "wall": "head-to-tail 90° wall on (101)", "defect": "a vacancy of Pb, with a charge of −2", "site": "at (0, 0, 0) of the non-polar parent's cell", "method": "Plane-wave PAW DFT at 0 K, with no applied field and no zero-point energy, in our DFT code, whose builds are named with the runs below. The main method is r²SCAN+rVV10, on whose forces the structures were relaxed. The periodic cell has 260 sites and two walls, and is 37 Å long. Its vectors are held at the clean cell's for each place. The defect repeats every 9.6 Å along the wall, one to 89 Å², and every energy is for that area. A uniform background balances its charge, with no correction. Its images make a charged sheet, whose field can attract a wall that is more polarisable than a domain. One wall was put at 7 places, 1.4 Å apart. At each, the defect began on its own site, wherever the switching had carried that, and its diffusion wasn't searched. Deep in a domain the defect lies 10.0 Å or more from either wall. Each time DFT relaxed it, the learned potential PET-MAD then relaxed 11 shaken copies, and DFT tried the lowest other forms that it found, and those from the wall's other places, if any. These walls slide easily, so each was held in place by one weighted sum of the polar shifts about it, with steps that PET-MAD proposed, and the barriers are read from those seven energies, which makes them lower bounds. At the lowest place the wall was then let go. The values in r²SCAN, PBEsol, LDA and HSE06 are single points on the main method's structures, which tend to agree better than separate relaxations would. In one test such points' barriers in the LDA and HSE06 changed by 15 mJ/m² with the cell's length, which is more than this wall's whole barrier, so those aren't given. Our DFT code's energies are on a shifted 2×2×1 k-mesh, at a cutoff of 540 eV (510 in HSE06). Its search for lower electronic states was on for each of those points, which were closed shells, without spin.", "numerical_checks": "For 55 cases in AlN, GaN and ZnO, a cell of 1.5 or 2 times the area, with longer columns, changed 54 bindings by 0.012 eV on average (7% of their mean size, and 0.15 eV at most, though some under 0.04 eV rose by half or more), and one by 0.22 eV, or 46% (GaN's N vacancy with a charge of +3, which took another form in the wider cell). But the barrier through the defect, less the clean wall's, fell in 46 of the 47 that have one, on average by about 100% of its mean size, and in nine enough to change its sign. For three defects in PbTiO₃, at 2.25 times the area, those two changes were 27% and 87%. For six at HfO₂'s Pbca wall, at twice the area, they were 7% and 104%, and for a charged vacancy the second changed sign. At another of HfO₂'s (010) walls three bindings fell by 8 to 38%, most for a charged vacancy that had held the wall partway through a step. So barriers, and such bindings, hold only for the cell that is named. Other walls of fluorites, and the niobates, hadn't been compared so. In 16 cases VASP's bindings on the same structures differed by 4% on average. Three times as many shaken copies changed none of 15 defects in AlN, HfO₂ and PbTiO₃ by over 1 meV, but shakes can miss a lower form altogether. Only fluorites can have had such starts, and the method says if they did. ", "series": ["The head-to-tail 90° wall on (101), in PbTiO₃, on its own relaxed lattice, with a defect at (0, 0, 0) of the non-polar parent's cell, in a supercell of 260 sites, changing the defect"], "lab_check": "No measured barrier or binding energy was found, nor any directly measured wall energy, so those are unchecked. The check on walls' widths was missed. In the main method PbTiO₃'s 90° wall has a width 2ξ of 3.5 Å, against 10 to 15 Å imaged at room temperature (65 to 77% less), and its energy of 70 mJ/m² is 40% above an estimate from those images (both as quoted in arXiv:cond-mat/0109257). Its 180° wall on SrTiO₃'s lattice goes from −90% to +90% in 1.4 cells, against 2 to 3 (arXiv:2209.01912). BaTiO₃'s 90° wall couldn't be compared, since its unstrained tetragonal phase is unstable at 0 K. PbTiO₃'s c/a is 1.086 in the main method and 1.167 in plain r²SCAN, against 1.064 at room temperature (2 and 10% more; doi:10.1107/S2052520616005114). Fe paired with an oxygen vacancy pins walls more than Nb does, as the hardening of PZT suggests (PMC5458888).", "doubts": ["Some of these results are doubtful; see the notes after them."], "frame": "The wall lies in the xy plane, with the domain A above it and B below, and a step moves it upwards, so that B grows. From the non-polar parent, A's cations are shifted against its anions towards +x, and B's towards −x, and at a 90° wall both towards +z as well. A row is a line of atoms along x.", "meanings": "The binding energy is how far the lowest of the wall's places lies below the defect deep in the domain that it prefers. It's about zero or negative for a defect that repels the wall. The highest climb is the largest rise from any place to a later one as the wall passes, where steps beyond those calculated are taken to have the clean barrier.", "binding_energy_eV": {"r²SCAN+rVV10": 0.09, "r²SCAN": 0.092, "PBEsol": 0.076, "LDA": 0.072, "HSE06": 0.082}, "energy_deep_in_B_less_that_deep_in_A_eV": {"r²SCAN+rVV10": 0.002, "r²SCAN": 0.002, "PBEsol": 0.002, "LDA": 0.0, "HSE06": -0.001}, "clean_wall's_barrier_eV": {"r²SCAN+rVV10": 0.043, "r²SCAN": 0.047, "PBEsol": 0.047}, "highest_climb_to_pass_the_defect_upwards_and_downwards_eV": {"r²SCAN+rVV10": [0.246, 0.154], "r²SCAN": [0.256, 0.161], "PBEsol": [0.229, 0.151]}, "as_the_wall_passes": {"states": ["defect deep in A", "wall 4.3 Å below the defect", "wall 2.9 Å below the defect", "wall 1.7 Å below the defect", "wall 0.1 Å below the defect", "wall 1.4 Å above the defect", "wall 2.7 Å above the defect", "wall 4.2 Å above the defect", "defect deep in B"], "energies_eV": {"r²SCAN+rVV10": [0.0, -0.061, -0.048, -0.09, -0.051, 0.017, 0.156, 0.13, 0.002], "r²SCAN": [0.0, -0.067, -0.052, -0.092, -0.053, 0.017, 0.163, 0.134, 0.002], "PBEsol": [0.0, -0.057, -0.039, -0.076, 0.02, 0.154, 0.122, 0.002], "LDA": [0.0, -0.072, -0.072, 0.034, 0.14, 0.0], "HSE06": [0.0, -0.08, -0.083, 0.025, 0.15, -0.001]}}, "in_r²SCAN+rVV10": {"clean_wall_energy_mJ_per_m2": 69, "single_domain": {"lattice_Å": {"a": 3.875, "c": 4.21}, "change_of_polarisation_as_the_wall_passes_by_Berry_phases_µC_per_cm2": 142.2}, "deep_in_A": {"a vacancy of Pb": {"distances_of_the_nearest_counter_ions_from_the_empty_site_Å": [2.66, 2.69, 2.69, 2.7, 2.8, 2.8]}, "furthest_move_of_a_host_atom": "O, by 0.19 Å"}, "deep_in_B": {"a vacancy of Pb": {"distances_of_the_nearest_counter_ions_from_the_empty_site_Å": [2.66, 2.68, 2.68, 2.68, 2.81, 2.81]}, "furthest_move_of_a_host_atom": "O, by 0.18 Å"}, "at_the_lowest_of_the_wall's_places": {"a vacancy of Pb": {"distances_of_the_nearest_counter_ions_from_the_empty_site_Å": [2.64, 2.67, 2.67, 2.73, 2.81, 2.81]}, "furthest_move_of_a_host_atom": "O, by 0.16 Å"}}, "from_the_last_filled_level_to_the_first_empty_one_on_the_k-mesh_deep_in_A_deep_in_B_and_at_the_lowest_place_eV": {"r²SCAN+rVV10": [2.26, 2.26, 2.27], "HSE06": [3.14, 3.13, 3.15], "with_the_walls_and_no_defect": {"r²SCAN+rVV10": 2.36, "HSE06": 3.27}}, "structure_in_r²SCAN+rVV10": {"about": "The atoms within 3.9 Å of the defect at the lowest of the wall's places, in Å from it.", "atoms": ["O -0.082 0.000 2.634", "O 1.311 -2.023 1.151", "O 1.311 2.024 1.151", "O 2.703 0.000 -0.359", "O -1.616 -1.984 1.169", "O -1.616 1.984 1.169", "O 1.223 -1.964 -1.779", "O 1.223 1.965 -1.779", "O -1.681 -1.943 -1.710", "O -1.681 1.943 -1.710", "O -3.136 0.000 -0.332", "O -0.136 0.000 -3.205", "Ti 0.186 -1.887 2.701", "Ti 0.186 1.888 2.701", "Ti 2.734 -1.899 -0.064", "Ti 2.734 1.899 -0.064", "Ti -0.286 -1.918 -2.856", "Ti -0.286 1.919 -2.856", "Ti -2.867 -1.925 -0.065", "Ti -2.867 1.925 -0.065", "Pb 2.436 0.000 -2.751", "Pb -2.516 0.000 2.814", "Pb 0.046 -3.874 0.049", "Pb 0.046 3.875 0.049"]}, "notes_on_the_results": {"doubts": ["The potential steps by 0.14 V at the wall, and the periodic cell distorts that, which can move this charged defect's energies by about 0.14 eV."]}, "run_times": ["r²SCAN+rVV10 relaxation of the unit cell in our DFT code, with starts or steps proposed by the learned potential PET-MAD, and its Berry phases (5 atoms): 31 s on 8 vCPUs (AMD EPYC).", "r²SCAN+rVV10 relaxations and elastic bands of a clean wall in our DFT code, with starts or steps proposed by the learned potential PET-MAD (65 atoms): 1,743 s on 8 vCPUs (AMD EPYC).", "r²SCAN+rVV10 single points in our DFT code, with a search for lower electronic states (65 atoms): 338 s on 8 vCPUs (AMD EPYC).", "r²SCAN+rVV10 relaxations of the clean wall in the defect's cell, in our DFT code, with starts or steps proposed by the learned potential PET-MAD (260 atoms): 1,475 s on 32 vCPUs (AMD EPYC).", "r²SCAN+rVV10 relaxations of the defect with the wall at one place, in our DFT code, with starts or steps proposed by the learned potential PET-MAD, 10 runs (259 atoms): 256 to 1,453 s each on 16 vCPUs (AMD EPYC).", "r²SCAN+rVV10 relaxations in our DFT code, where the defect's forms at the wall's places differed, from each other's: 6 s on 16 vCPUs (AMD EPYC).", "r²SCAN+rVV10 single points in our DFT code, with a search for lower electronic states, 2 runs (259 to 260 atoms): 1,454 to 3,005 s each on 16 vCPUs (AMD EPYC).", "r²SCAN single points in our DFT code, with a search for lower electronic states, 2 runs (259 to 260 atoms): 1,357 to 3,963 s each on 16 vCPUs (AMD EPYC).", "PBEsol single points in our DFT code, with a search for lower electronic states, 2 runs (259 to 260 atoms): 357 to 949 s each on 16 vCPUs (AMD EPYC).", "LDA single points in our DFT code, with a search for lower electronic states, 2 runs (259 to 260 atoms): 306 to 877 s each on 16 vCPUs (AMD EPYC).", "HSE06 single points in our DFT code, with a search for lower electronic states, 2 runs (259 to 260 atoms): 188 to 329 s each on one H200."]}